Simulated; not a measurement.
{"formula": "MgSnP2", "space_group": "I-42d", "property": "point defect", "of": {"defect": "Al on Sn's site"}, "method": {"name": "HSE06 supercell at one k-point, with the atoms held where r²SCAN left them after a search in PBEsol, and corrected for its size", "program": "VASP 6.6.1, with our DFT code for the band gap and the permittivities, and pydefect 0.10.1 for the correction", "known_error": "Only two deep acceptors' levels were checked, which were 0.06 and 0.13 eV deeper than measured."}, "notes": ["Charges from +1 to −1 were calculated, in a supercell of 48 atoms whose images lie 11.0 Å apart. There, at one mean-value k-point, away from Γ, VASP relaxed nine defect structures with PBEsol, and then, with r²SCAN, the best at each charge that the defect held. A relaxation stops, often at its first step in the second functional, once it is predicted to gain under 4 meV more in the first or 8 meV in the second, and that gain is counted. One that runs out of steps may have up to 50 meV left. The size correction (after Kumagai and Oba) uses a static permittivity of 10.4 to 11.1 by axis.", "VASP then ran HSE06 on three of the defect's structures and on the perfect cell, with the atoms held. Those are the states that were stable in r²SCAN or might become so, and the hybrid hasn't tested any other charge. The valence-band top is the perfect cell's highest level, moved by r²SCAN's step from its k-point to the true top, and the gap of 2.1 eV is HSE06's by our DFT code. These values leave out spin–orbit coupling, which hardly changes the ground state's gap.", "Only the nearest neighbours are listed, so longer bonds may be left out.", "A shallow level's depth isn't the hybrid's own, since the model takes its mass and permittivity from the study in r²SCAN.", "The remaining notes are on the crystal's structure and ground state.", "The gap in r²SCAN is typically 20 to 30% too narrow, by our tests."], "caution": "Some of these results are doubtful; see the notes after them.", "structure": {"cell": {"a": 5.901, "c": 11.496}, "sites": [["Mg", "4a", 0, 0, 0], ["Sn", "4b", 0, 0, 0.5], ["P", "8d", 0.2537, 0.25, 0.125]], "relaxed_in": "r²SCAN", "starting_structure": "a calculated one from the Materials Project"}, "values": {"host_band_gap_eV": 2.09, "stable_charges": [0, -1], "transition_levels": [{"charges": "0/-1", "above_valence_band_eV": 0.05, "below_conduction_band_eV": 2.04, "kind": "shallow acceptor"}]}, "ground_state": {"method": "r²SCAN", "program": "our DFT code", "energy_above_hull_meV_per_atom": 0, "magnetic_order": "none"}, "notes_on_the_results": {"notes": ["As the Fermi level rises through the gap, the defect's charge goes from 0 to −1. (0/−1) is shallow: no deeper state of its hole was found, and a hydrogen-like model with a calculated band mass of 0.42 free-electron masses binds it by roughly 0.051 eV. No positive state was found to be stable in the gap (though the crossing (+1/−1) lies only 0.08 eV inside the valence band).", "Counting from the valence-band top, the study from r²SCAN's energies, in the same gap, has (0/−1) shallow, about 0.051 eV from the valence-band top by a hydrogen-like model.", "At a charge of −1, it has 4 P at 2.38 Å, where Sn had 4 P at 2.52 Å.", "In HSE06 some of the charge is in a band at a charge of 0, so that state is left out.", "These further numbers aren't settled. A state at a charge of 0 isn't counted, since some of the charge is in a band. If it is counted, then by HSE06's own states, at +1, 0 and −1, (0/−1) lies 0.16 eV above the valence-band top. The energy of so spread a hole depends on the cell. At its one k-point, the perfect crystal's highest filled level lies 0.19 eV below the valence-band top, and the hole gains up to 0.11 eV by exchange with itself."]}, "run_times": {"this_property": ["Our DFT code, r²SCAN single point (8 atoms, 75 k-points): 9 s on 4 vCPUs (Intel Xeon Platinum 8488C).", "Our DFT code, HSE06 single point with band energies (8 atoms, 75 k-points, bands at 3 k-points): 26 s on 16 vCPUs (AMD EPYC).", "Our DFT code, r²SCAN single point with band energies (8 atoms, 5×5×5 k-mesh, bands at 4 k-points): 4 s on 4 vCPUs (AMD EPYC 9R45).", "Our DFT code, r²SCAN DFPT Γ-point phonons, permittivity and Born charges with their ground state (8 atoms, 75 k-points, 7×7×7 k-mesh for the density and further k-points of its own for the field's response): 73 s on 4 vCPUs (Intel Xeon 6975P-C).", "pydefect, finite-size charge corrections, 10 runs: 2 s each on 4 vCPUs (Intel Xeon), summing to 20 s.", "Its runs, timed or not, include those on the perfect crystal, and the semilocal search for the defect's structures."]}}